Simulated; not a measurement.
{"formula": "La6RhIrIn2", "space_group": "R-3", "property": "relaxed structure and formation energy", "method": {"name": "r²SCAN", "program": "dft", "known_error": "On alloys and other crystals with few anions or none in our tests, it missed measured formation enthalpies by 0.05 eV per atom and volumes by 1.5% on average. Its competing phases and elements may have used any of our builds. Put on one zero, their energies agreed within 0.13 meV per atom in nine of ten, but about one magnetic run in fifty ended in another state."}, "notes": ["A learned potential took the relaxation's first steps, and DFT finished it. No distortion of lower symmetry was looked for, except any that an order of spins or orbitals brings, so the crystal may be unstable against one.", "The values with spin–orbit coupling rest on a further run, with no atom moved. All the others leave it out.", "The hull is built from a list of measured and predicted phases of these elements, in the same method. Most of those were relaxed by a learned potential and then loosely by DFT, which in a few left the potential's cell as it was.", "In our tests the cohesive energies of 22 transition metals missed by 0.4 eV per atom on average, and a compound carries its elements' errors in proportion.", "The states at the Fermi level are averaged over about 0.1 eV.", "The formation energy is relative to double hcp La, fcc Rh, fcc Ir and tetragonal In.", "Our list of phases has no other structure of this formula, so none was compared."], "structure": {"cell": {"a": 7.944, "c": 18.277}, "sites": [["La", "18f", 0.0003, 0.4191, 0.2502], ["Rh", "3a", 0, 0, 0], ["Ir", "3b", 0, 0, 0.5], ["In", "6c", 0, 0, 0.2498]], "relaxed_in": "r²SCAN", "before_relaxation": {"source": "a calculated one from the Alexandria database", "space_group": "R-3", "cell": {"a": 7.992, "c": 18.148}, "sites": [["La", "18f", 0.0003, 0.4169, 0.25], ["Rh", "3a", 0, 0, 0], ["Ir", "3b", 0, 0, 0.5], ["In", "6c", 0, 0, 0.2493]]}}, "values": {"formation_energy_eV_per_atom": -0.6, "energy_above_hull_meV_per_atom": 65, "cohesive_energy_eV_per_atom": 4.7, "band_gap_eV": 0.0, "states_at_fermi_level_per_eV_per_atom": 0.83, "unenhanced_sommerfeld_coefficient_mJ_per_K2_per_mol_of_atoms": 1.97, "density_g_per_cm3": 6.77, "volume_Å3_per_atom": 33.29, "magnetic_order": "none", "formation_energy_with_spin_orbit_eV_per_atom": -0.596, "band_gap_with_spin_orbit_eV": 0.0, "states_at_fermi_level_with_spin_orbit_per_eV_per_atom": 0.78, "dimensions_of_bonding": 3, "is_polar": false, "nearest_neighbours_Å": {"La–Ir": 2.83, "La–Rh": 2.83, "La–In": 3.33}, "neighbours": {"La": "1 Rh at 2.83 Å, 1 Ir at 2.83 Å (Rh–La–Ir 154°), 3 In (1 at 3.33 and 2 at 3.87 Å) and 4 La (2 at 3.86 and 2 at 3.87 Å)", "Rh": "6 La at 2.83 Å [octahedron, angles 86 to 94°]", "Ir": "6 La at 2.83 Å [octahedron, angles 86 to 94°]", "In": "9 La (3 at 3.33 and 6 at 3.87 Å)"}, "lowest_mixture_of_other_formulas": [{"formula": "La5IrIn2", "space_group": "Pnma", "share_of_atoms": 0.629, "formation_energy_eV_per_atom": -0.627, "structure_is_by_analogy": true}, {"formula": "La4Rh3", "space_group": "I-43d", "share_of_atoms": 0.2, "formation_energy_eV_per_atom": -0.736, "structure_is_from": "the Materials Project"}, {"formula": "La5Ir2In", "space_group": "I4/mcm", "share_of_atoms": 0.086, "formation_energy_eV_per_atom": -0.686, "structure_is_by_analogy": true}, {"formula": "La11Rh4In9", "space_group": "Cmmm", "share_of_atoms": 0.086, "formation_energy_eV_per_atom": -0.757, "structure_is_from": "Alexandria"}], "energy_above_that_mixture_meV_per_atom": 65}, "notes_on_the_results": {"notes": ["No lower state came from starting with parallel or opposed spins."]}, "run_times": {"relaxation_and_ground_state": ["The learned potential PET-MAD, first guess at the structure, which DFT may not use (10 atoms): 11 s on 4 vCPUs (AMD EPYC).", "r²SCAN single point, 6 runs (10 atoms): from 11 s (98 k-points, light settings) to 31 s (98 k-points, spin-polarised, light settings) on 4 vCPUs (AMD EPYC), summing to 2.2 min.", "r²SCAN single point, 5 runs: from 12 s (10 atoms, 324 k-points) to 21 s (10 atoms, 98 k-points, spin-polarised, light settings) on 16 vCPUs (AMD EPYC), summing to 80 s.", "r²SCAN relaxation (10 atoms, 5×5×5 k-mesh, 5 steps): 11 s on 16 vCPUs (AMD EPYC).", "r²SCAN single point with band energies (10 atoms, 5×5×5 k-mesh, bands at 135 k-points): 14 s on 16 vCPUs (AMD EPYC).", "r²SCAN single point with density of states (10 atoms, 4×4×4 k-mesh, 8×8×8 k-mesh for the density of states): 15 s on 16 vCPUs (AMD EPYC).", "r²SCAN+SOC single point with density of states (10 atoms, 4×4×4 k-mesh, 8×8×8 k-mesh for the density of states): 40 s on 16 vCPUs (AMD EPYC).", "Together these used 52 vCPU-minutes."]}}